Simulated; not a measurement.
{"formula": "CuV2(PO4)3", "space_group": "C2", "property": "band gap", "method": {"name": "HSE06, without phonons or spin–orbit coupling", "program": "dft", "known_error": "In our tests on 44 magnetic insulators of 3d metals, HSE06 missed the measured gap, mostly an edge of absorption, by 0.7 eV on average, and was usually too wide."}, "notes": ["The least direct gap is taken within one spin.", "HSE06 can hold up moments and open a false gap in a compound that is really a metal, as many with one d electron or a mixed valence are.", "Coordinates of k are in the reciprocal axes of the conventional cell.", "The remaining notes are on the crystal's structure and ground state.", "r²SCAN binds monovalent Cu in oxides too weakly against divalent Cu and the metal, by about 0.1 eV for each Cu atom in our test against measurement. So it makes Cu₂O unstable against CuO and Cu, though the real one is stable.", "r²SCAN+U can choose the wrong magnetic order, or give one to a crystal that really has none.", "With a U, an order of the d orbitals can distort a crystal far more than it really does."], "caution": "The crystal's structure or ground state is in some doubt; see the notes after the results.", "values": {"band_gap_eV": 0.46, "gap_type": "indirect", "valence_top_at": "Γ", "conduction_bottom_at": "zone-boundary point k = (0, 0, 0.5)", "least_direct_gap_eV": 0.55, "least_direct_gap_at": "Γ", "sizes_of_the_largest_moments_within_atomic_spheres_μB": {"V": 1.39, "Cu": 0.71}}, "structure": {"cell": {"a": 14.668, "b": 8.534, "c": 8.323, "beta": 124.48}, "sites": [["Cu", "4c", 0.2491, 0, 0.2491], ["V", "4c", 0.1077, 0.4919, 0.3264], ["V", "4c", 0.1077, 0.9896, 0.824], ["P", "2a", 0, 0.2001, 0], ["P", "2b", 0, 0.2812, 0.5], ["P", "4c", 0.1445, 0.6334, 0.993], ["P", "4c", 0.1453, 0.8499, 0.4947], ["O", "4c", 0.0337, 0.898, 0.3142], ["O", "4c", 0.0351, 0.5817, 0.8111], ["O", "4c", 0.06, 0.1813, 0.6844], ["O", "4c", 0.0636, 0.2969, 0.1842], ["O", "4c", 0.0873, 0.0897, 0.0097], ["O", "4c", 0.0897, 0.3874, 0.5155], ["O", "4c", 0.1566, 0.5861, 0.18], ["O", "4c", 0.1571, 0.9037, 0.6815], ["O", "4c", 0.1583, 0.8127, 0.002], ["O", "4c", 0.16, 0.6719, 0.5126], ["O", "4c", 0.2343, 0.9261, 0.4759], ["O", "4c", 0.2364, 0.5593, 0.9787]], "relaxed_in": "r²SCAN+U (U = 1 eV on V)", "starting_structure": "a calculated one from the Materials Project"}, "ground_state": {"method": "r²SCAN+U", "program": "dft", "energy_above_hull_meV_per_atom": 24, "band_gap_eV": 0.0, "magnetic_order": "ferrimagnetic"}, "notes_on_the_results": {"notes": ["Both edges belong to the majority spin.", "The remaining notes are on the crystal's structure and ground state.", "The crystal's relaxation began in space group R-3c with 36 atoms in the primitive cell, and didn't keep that symmetry.", "The crystal comes out as a metal with its U, which suits insulators: a U favours moments, and an order of charges or orbitals that would open a gap can be missed."]}, "run_times": {"this_property": ["HSE06 single point with band energies, 3 runs (36 atoms, 48 k-points, spin-polarised): from 3.6 min to 5.0 min (both of those: bands at 8 k-points) on 32 vCPUs (AMD EPYC), summing to 13 min.", "PBEsol+U single point, 2 runs (36 atoms, 6 k-points, spin-polarised): 18 to 28 s each on 4 vCPUs (AMD EPYC).", "PBEsol+U search for the lowest filling of the orbitals (36 atoms, 6 k-points, spin-polarised, light settings): 4.1 min on 4 vCPUs (Intel Xeon).", "Together these used 7.1 vCPU-hours."]}}